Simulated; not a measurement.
{"material": "amorphous SiO₂/largely crystalline HfO₂ with an oxide layer of 75% B and 25% Tm", "family": "dipole layers between amorphous silica and largely crystalline hafnia", "design": {"dopant": "Tm", "codopant": "B", "share": 75}, "added_cations_1e14_per_cm2": {"B": 5.44, "Tm": 1.81}, "method": "Learned potentials made this structure. NEP89 quenched the two films, and PET-MAD relaxed them, and then, with every mass set to 25 u, melted the middle of the stack at 5000 K, held it at 3200 K for 4.5 ps, cooled it to 1400 K in 9 ps and then to 100 K, and relaxed it. r²SCAN in our DFT code at 500 eV (PAW, Γ point, dipole correction) then relaxed it for up to 12 steps, towards 0.12 eV/Å. Atoms tagged 0 stayed where the potentials put them, and those tagged 2 moved as one body. The undoped stacks' and crystalline oxides' values were calculated beforehand in our DFT code, with the same PAW files. A threshold shift is the vacuum step of a blank, which is the same stack with a layer of HfO₂, less this stack's. The learned potential is poor for open 4f shells, so it melted Lu in place of Tm, and only the DFT relaxation tells the two apart. There Tm is trivalent, with its 4f electrons held in the core, so their levels are left out of the gap.", "check_against_measurements": "This method missed its check: for six elements, differences between mean shifts were 0.32 V off, where 0.25 was allowed and predicting no change gives 0.44. That supports a large change's direction, and not its size. The other quantities are unchecked. No measured shift was compared for B. No measured shift was compared for Tm.", "limits": "There is no silicon channel, gate metal or fixed charge, and the layer was put at the interface by hand. The potentials have no explicit long-range electrostatics. PET-MAD's energies favour large dipoles more than r²SCAN's do, so it probably exaggerates differences between layers. The slab's free faces can set its gap. The melt's height is fixed by an assumed volume for each oxide, which the added thickness mostly repeats.", "note": "This is one small glass. Its step scatters from glass to glass by 0.6 to 1.2 V, depending on the layer, so only the mean of many is a prediction. A state's shares are as our DFT code divides it among the atoms, and another division would give other shares.", "caution": "Some of these results are doubtful; see the notes after them.", "zero_of_the_shifts": "The blank only adds HfO₂ to HfO₂, which should shift nothing, yet its vacuum step lies 0.26 ± 0.05 V from that of the stack with no layer, for an unknown cause. So the zero of these shifts is unsure by about that much, and those from the blank were mostly more negative than the measured ones. This layer's mean shift is negative from the blank and positive from the stack with no layer, so the calculation doesn't show which way it moves a threshold.", "threshold_shift_of_all_cells_V": {"mean": -0.228, "standard_error": 0.086, "cells": 127, "mean_from_the_stack_with_no_layer": 0.036}, "r2SCAN": {"vacuum_step_hafnia_less_silica_eV": -1.201, "slab_gap_eV": 4.129, "highest_filled_state_shares": {"Si": 0.03, "O": 0.95, "Hf": 0.0, "B": 0.01, "Tm": 0.01}, "lowest_empty_state_shares": {"Si": 0.0, "O": 0.4, "Hf": 0.6, "B": 0.0, "Tm": 0.0}, "threshold_shift_V": -0.712, "largest_force_left_eV_per_angstrom": 0.119, "dopants": {"B": {"effective_coordination_number": 2.99, "oxygen_bond_angstrom": 1.371, "share_of_its_oxygens_on_Si": 0.12, "share_of_its_oxygens_on_Hf": 0.75}, "Tm": {"effective_coordination_number": 5.69, "oxygen_bond_angstrom": 2.205, "share_of_its_oxygens_on_Si": 0.75, "share_of_its_oxygens_on_Hf": 0.5}}, "Si_O_Si_bridges": 43, "oxygens_on_one_Si": 10, "O_O_bonds": 0}, "structure_from_the_learned_potentials": {"cell_angstrom": [10.5, 10.5, 29.0], "elements": "Si Si O O O O Si Si O Si Si Si O O Si O O O O O Si Si Si O Si Si O O Si Si O Si O O O O O Si Si O O O O O O O O O O O Si O Si O O O Si O O O Si O O O O O O O O Si Si O O O O O O O O Hf Hf O Hf Hf O O Hf O O Hf Hf O O O Hf O O O O O O O Hf O O Hf Hf Hf Hf O O Hf Hf O O O Hf Hf O O O O O O Hf O O Hf Hf O O O O Hf O O Hf O O O Hf O Hf O B O O O B O O O O B B Tm O O O O Tm B O B", "tags": "01010001011101111101010101100000111011110001101110110101101000011001101012222211222222211221121212121111111222211221222111212212121221111122111111111111111111111111", "positions_angstrom": [[0.085, 1.847, 6.484], [1.019, 8.12, 9.549], [5.733, 1.923, 9.146], [2.017, 3.186, 12.332], [9.48, 2.924, 5.853], [9.494, 8.159, 6.424], [8.336, 3.964, 6.48], [1.221, 9.006, 12.689], [6.788, 7.422, 6.194], [3.513, 3.019, 11.742], [6.972, 1.278, 9.909], [3.895, 10.459, 12.565], [6.843, 3.628, 5.905], [6.498, 5.337, 12.826], [5.684, 4.139, 13.587], [4.378, 4.073, 12.609], [3.943, 1.496, 12.039], [0.026, 9.771, 13.461], [8.656, 5.58, 6.375], [8.487, 6.918, 12.985], [0.212, 9.227, 6.775], [1.713, 3.447, 13.929], [4.4, 2.756, 8.751], [2.964, 3.55, 14.955], [8.275, 7.118, 6.856], [8.822, 7.101, 9.895], [1.173, 8.772, 11.054], [4.267, 8.167, 5.412], [3.259, 9.254, 6.163], [3.869, 7.798, 8.531], [1.657, 8.867, 6.052], [5.261, 3.991, 6.166], [6.528, 10.297, 10.457], [8.138, 5.845, 10.677], [1.081, 7.543, 13.464], [4.216, 2.88, 5.541], [2.494, 9.888, 13.112], [5.5, 9.016, 10.734], [7.973, 5.515, 12.273], [3.67, 3.259, 10.121], [1.594, 2.156, 5.935], [10.28, 0.24, 6.288], [2.362, 7.375, 8.959], [6.434, 2.763, 13.593], [3.812, 9.7, 16.263], [8.092, 7.309, 8.476], [8.346, 1.352, 9.091], [3.623, 1.517, 15.831], [7.322, 2.182, 11.245], [3.715, 9.208, 7.733], [8.796, 2.76, 11.814], [8.654, 8.409, 10.862], [5.203, 6.975, 6.092], [8.813, 4.181, 12.592], [8.313, 3.641, 8.06], [6.284, 8.124, 11.833], [7.829, 8.293, 12.269], [0.012, 2.103, 8.085], [10.414, 6.924, 9.656], [4.516, 6.73, 7.531], [3.172, 1.799, 6.212], [5.078, 5.465, 5.466], [3.427, 1.845, 7.823], [1.182, 4.985, 13.947], [9.677, 3.121, 10.467], [3.462, 0.288, 5.655], [4.916, 3.97, 7.778], [4.085, 9.598, 11.185], [5.088, 7.999, 9.571], [9.313, 2.744, 8.954], [1.542, 6.41, 14.612], [0.502, 9.185, 8.393], [8.314, 2.68, 19.892], [4.349, 4.352, 21.775], [1.873, 2.597, 23.532], [4.682, 6.102, 23.586], [9.931, 2.595, 23.587], [1.873, 6.099, 23.533], [5.548, 4.583, 15.172], [6.657, 7.636, 19.553], [3.239, 9.599, 22.059], [7.122, 9.6, 23.531], [5.827, 7.848, 23.161], [0.575, 4.344, 23.162], [4.349, 0.85, 21.776], [1.821, 7.85, 21.574], [0.574, 7.846, 23.161], [9.657, 9.791, 16.023], [8.105, 0.964, 17.992], [0.577, 0.845, 23.162], [8.49, 9.598, 22.059], [3.047, 5.529, 19.692], [3.0, 2.765, 19.883], [9.601, 0.846, 21.774], [1.646, 0.897, 19.36], [7.072, 7.845, 21.574], [8.162, 6.244, 19.906], [1.873, 9.597, 23.532], [8.084, 9.644, 19.918], [7.123, 6.101, 23.534], [0.188, 0.91, 17.855], [0.383, 6.032, 19.482], [4.348, 4.133, 18.916], [0.804, 2.226, 14.446], [5.801, 2.834, 19.503], [1.333, 7.864, 19.375], [9.927, 5.966, 17.493], [3.238, 6.101, 22.06], [5.824, 0.848, 23.162], [4.681, 9.598, 23.586], [7.119, 2.597, 23.531], [9.388, 9.772, 18.146], [9.867, 0.897, 14.64], [9.932, 6.096, 23.584], [1.822, 4.348, 21.576], [2.392, 7.597, 17.807], [8.488, 2.595, 22.06], [8.489, 6.096, 22.059], [4.679, 2.602, 23.588], [5.303, 10.339, 19.366], [7.757, 0.967, 15.098], [7.485, 8.318, 17.834], [9.599, 4.344, 21.776], [5.686, 5.814, 19.62], [3.239, 2.6, 22.059], [7.071, 0.848, 21.575], [0.486, 9.701, 19.607], [5.824, 4.35, 23.163], [7.222, 4.467, 19.38], [7.069, 4.35, 21.576], [5.902, 4.596, 17.531], [1.822, 0.85, 21.574], [9.6, 7.847, 21.772], [3.962, 7.814, 16.612], [9.155, 2.487, 16.025], [10.166, 7.895, 18.091], [6.856, 1.035, 19.527], [0.424, 2.549, 19.717], [4.35, 7.85, 21.773], [9.931, 9.596, 23.586], [9.578, 2.6, 18.108], [3.475, 3.47, 17.269], [1.407, 4.31, 19.519], [3.111, 9.49, 19.905], [7.192, 7.506, 16.721], [5.926, 7.369, 16.31], [0.346, 6.597, 15.727], [2.885, 0.648, 17.884], [6.092, 4.02, 16.298], [2.991, 6.788, 15.162], [0.54, 4.193, 17.655], [4.773, 8.188, 18.719], [8.573, 4.491, 17.912], [7.832, 2.127, 15.812], [3.338, 2.846, 16.062], [6.84, 0.806, 13.22], [9.147, 1.568, 12.817], [6.774, 2.825, 16.294], [8.314, 6.877, 16.194], [8.011, 9.356, 13.425], [9.499, 8.11, 14.773], [4.356, 9.374, 19.278], [5.116, 10.245, 13.529], [3.44, 0.45, 16.669]]}, "structure_after_r2SCAN": {"cell_angstrom": [10.5, 10.5, 29.0], "elements": "Si Si O O O O Si Si O Si Si Si O O Si O O O O O Si Si Si O Si Si O O Si Si O Si O O O O O Si Si O O O O O O O O O O O Si O Si O O O Si O O O Si O O O O O O O O Si Si O O O O O O O O Hf Hf O Hf Hf O O Hf O O Hf Hf O O O Hf O O O O O O O Hf O O Hf Hf Hf Hf O O Hf Hf O O O Hf Hf O O O O O O Hf O O Hf Hf O O O O Hf O O Hf O O O Hf O Hf O B O O O B O O O O B B Tm O O O O Tm B O B", "tags": "01010001011101111101010101100000111011110001101110110101101000011001101012222211222222211221121212121111111222211221222111212212121221111122111111111111111111111111", "positions_angstrom": [[0.085, 1.847, 6.484], [1.035, 8.153, 9.547], [5.733, 1.923, 9.146], [2.012, 3.305, 12.271], [9.48, 2.924, 5.853], [9.494, 8.159, 6.424], [8.336, 3.964, 6.48], [1.195, 9.223, 12.604], [6.788, 7.422, 6.194], [3.511, 3.122, 11.7], [6.978, 1.322, 9.923], [3.902, 10.569, 12.516], [6.843, 3.628, 5.905], [6.493, 5.451, 12.72], [5.654, 4.291, 13.493], [4.355, 4.226, 12.515], [3.99, 1.618, 12.035], [0.009, 10.014, 13.351], [8.656, 5.58, 6.375], [8.485, 7.025, 12.951], [0.212, 9.227, 6.775], [1.701, 3.686, 13.84], [4.4, 2.756, 8.751], [2.938, 3.865, 14.861], [8.275, 7.118, 6.856], [8.834, 7.156, 9.889], [1.193, 8.913, 10.989], [4.267, 8.167, 5.412], [3.259, 9.254, 6.163], [3.869, 7.798, 8.531], [1.657, 8.867, 6.052], [5.261, 3.991, 6.166], [6.537, 10.358, 10.509], [8.168, 5.892, 10.655], [1.032, 7.773, 13.383], [4.216, 2.88, 5.541], [2.476, 10.075, 13.054], [5.48, 9.078, 10.729], [7.99, 5.614, 12.247], [3.656, 3.302, 10.08], [1.594, 2.156, 5.935], [10.28, 0.24, 6.288], [2.362, 7.375, 8.959], [6.378, 2.903, 13.536], [3.838, 10.067, 16.093], [8.092, 7.309, 8.476], [8.36, 1.356, 9.119], [3.815, 1.917, 15.748], [7.307, 2.299, 11.21], [3.715, 9.208, 7.733], [8.778, 2.878, 11.777], [8.619, 8.478, 10.823], [5.203, 6.975, 6.092], [8.814, 4.278, 12.59], [8.313, 3.641, 8.06], [6.245, 8.167, 11.824], [7.79, 8.379, 12.229], [0.012, 2.103, 8.085], [10.428, 6.97, 9.692], [4.516, 6.73, 7.531], [3.172, 1.799, 6.212], [5.078, 5.465, 5.466], [3.427, 1.845, 7.823], [1.186, 5.231, 13.775], [9.68, 3.195, 10.444], [3.462, 0.288, 5.655], [4.916, 3.97, 7.778], [4.071, 9.708, 11.134], [5.08, 8.047, 9.57], [9.313, 2.744, 8.954], [1.547, 6.635, 14.495], [0.502, 9.185, 8.393], [8.305, 3.055, 19.705], [4.333, 4.742, 21.578], [1.856, 2.986, 23.336], [4.666, 6.492, 23.39], [9.915, 2.984, 23.391], [1.857, 6.489, 23.337], [5.517, 4.798, 15.053], [6.662, 8.046, 19.358], [3.223, 9.988, 21.863], [7.105, 9.99, 23.335], [5.81, 8.238, 22.965], [0.559, 4.734, 22.966], [4.333, 1.24, 21.579], [1.805, 8.239, 21.378], [0.558, 8.235, 22.965], [9.674, 10.051, 15.9], [8.117, 1.313, 17.839], [0.561, 1.235, 22.966], [8.474, 9.987, 21.863], [3.034, 5.95, 19.539], [2.997, 3.155, 19.709], [9.585, 1.236, 21.578], [1.634, 1.271, 19.164], [7.056, 8.235, 21.378], [8.168, 6.636, 19.689], [1.856, 9.987, 23.336], [8.058, 9.995, 19.731], [7.107, 6.49, 23.338], [0.196, 1.276, 17.649], [0.388, 6.384, 19.31], [4.359, 4.546, 18.794], [0.814, 2.476, 14.408], [5.79, 3.214, 19.368], [1.342, 8.224, 19.182], [9.902, 6.308, 17.367], [3.222, 6.491, 21.864], [5.808, 1.238, 22.966], [4.665, 9.988, 23.39], [7.103, 2.987, 23.335], [9.397, 10.119, 17.983], [9.873, 1.155, 14.593], [9.916, 6.485, 23.388], [1.805, 4.738, 21.38], [2.389, 7.994, 17.6], [8.472, 2.985, 21.864], [8.473, 6.486, 21.863], [4.663, 2.991, 23.391], [5.299, 10.697, 19.191], [7.744, 1.196, 15.05], [7.49, 8.676, 17.628], [9.583, 4.734, 21.579], [5.692, 6.212, 19.436], [3.223, 2.99, 21.863], [7.055, 1.237, 21.379], [0.487, 10.074, 19.428], [5.808, 4.739, 22.967], [7.224, 4.851, 19.198], [7.053, 4.739, 21.38], [5.901, 4.934, 17.386], [1.806, 1.24, 21.378], [9.584, 8.237, 21.576], [3.967, 8.172, 16.411], [9.122, 2.802, 15.857], [10.172, 8.247, 17.936], [6.833, 1.421, 19.338], [0.418, 2.921, 19.535], [4.334, 8.24, 21.577], [9.915, 9.985, 23.39], [9.575, 2.961, 17.93], [3.457, 3.873, 17.161], [1.412, 4.673, 19.317], [3.109, 9.852, 19.706], [7.192, 7.827, 16.54], [5.927, 7.698, 16.12], [0.367, 6.821, 15.62], [2.885, 1.015, 17.7], [6.085, 4.29, 16.187], [2.997, 7.06, 15.011], [0.522, 4.54, 17.477], [4.768, 8.563, 18.493], [8.558, 4.825, 17.73], [7.802, 2.389, 15.713], [3.387, 3.215, 15.968], [6.807, 0.928, 13.184], [9.126, 1.689, 12.77], [6.766, 3.098, 16.232], [8.308, 7.167, 16.051], [7.988, 9.473, 13.352], [9.541, 8.353, 14.639], [4.347, 9.738, 19.072], [5.113, 10.287, 13.474], [3.514, 0.825, 16.52]]}, "notes_on_the_results": {"known_limit": "Where our DFT code holds a lanthanide's 4f shell in the core, it uses pslibrary's PAW files with an added f projector. That projector was set by agreement with VASP, so a repeat in VASP isn't wholly independent. "}, "run_times": ["melt and quench of 2 cells with the learned potential PET-MAD, 64 runs (164 atoms): 2,099 to 4,952 s each on 4 vCPUs (AMD EPYC, Intel Xeon).", "r²SCAN relaxation in our DFT code, 128 runs (164 atoms): 104 to 811 s each on 16 vCPUs (AMD EPYC, Intel Xeon).", "HSE06 single point in our DFT code, 4 runs (164 atoms): 453 to 1,046 s each on 16 vCPUs (AMD EPYC, Intel Xeon)."]}